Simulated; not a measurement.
{"formula": "La6RhPd3", "space_group": "P2_1/c", "property": "electric field gradients and quadrupole couplings", "method": {"name": "r²SCAN", "program": "our DFT code", "known_error": "In our tests on 74 crystals, 83 quadrupole couplings of various elements lay typically 10% from the measured ones, and within 25% four times in five, though small ones can be far off."}, "notes": ["The gradients are for atoms at rest. Vzz is the tensor's principal value of largest size. A coupling is the size of eQVzz/h, for the isotope's tabulated quadrupole moment Q (Stone, IAEA, INDC(NDS)-0833, 2021). A site's number counts its element's sites in the structure's order."], "caution": "Some of these results are doubtful; see the notes after them.", "values": {"sites": {"La1": {"Vzz_1e21_V_per_m2": 7.44, "asymmetry": 0.56, "Vzz_axis": "at 66° to its shortest bond (to Rh)", "isotope": "139La", "quadrupole_coupling_size_MHz": 37.0, "highest_NQR_line_MHz": 7.68}, "La2": {"Vzz_1e21_V_per_m2": 4.19, "asymmetry": 0.99, "isotope": "139La", "quadrupole_coupling_size_MHz": 20.9, "highest_NQR_line_MHz": 4.0}, "La3": {"Vzz_1e21_V_per_m2": -3.52, "asymmetry": 0.93, "Vzz_axis": "at 57° to its shortest bond (to Rh)", "isotope": "139La", "quadrupole_coupling_size_MHz": 17.6, "highest_NQR_line_MHz": 3.41}, "Rh": {"Vzz_1e21_V_per_m2": 5.51, "asymmetry": 0.28}, "Pd1": {"Vzz_1e21_V_per_m2": -7.14, "asymmetry": 0.7, "isotope": "105Pd", "quadrupole_coupling_size_MHz": 114, "highest_NQR_line_MHz": 31.7}, "Pd2": {"Vzz_1e21_V_per_m2": -6.94, "asymmetry": 0.94, "isotope": "105Pd", "quadrupole_coupling_size_MHz": 111, "highest_NQR_line_MHz": 29.6}}}, "structure": {"cell": {"a": 7.095, "b": 7.765, "c": 12.937, "beta": 122.24}, "sites": [["La", "4e", 0.0874, 0.0579, 0.2447], ["La", "4e", 0.2527, 0.6826, 0.0837], ["La", "4e", 0.3945, 0.1755, 0.0755], ["Rh", "2a", 0, 0, 0], ["Pd", "2d", 0.5, 0, 0.5], ["Pd", "4e", 0.3091, 0.1097, 0.7591]], "relaxed_in": "r²SCAN", "starting_structure": "a calculated one from the Alexandria database"}, "ground_state": {"method": "r²SCAN", "program": "our DFT code", "energy_above_hull_meV_per_atom": 60, "magnetic_order": "none"}, "notes_on_the_results": {"notes": ["The gradient at Pd1 and Pd2 is what is left of large parts that cancel. In our repeats of gradients over 0.3 × 10²¹ V/m² that passed our other checks, our DFT code's and VASP's sizes differed by over a quarter at 3 of 36 sites of Pd and 12 of 55 of Pt.", "At Rh, Pd1 and Pd2, a coarser mesh of k-points may change the gradient by up to a quarter, or by 0.04 × 10²¹ V/m² where it is small.", "Where the asymmetry is near 1, Vzz's sign and axis say little."]}, "run_times": {"this_property": ["Our DFT code, r²SCAN single point with electric field gradients, 2 runs (20 atoms): 53 s (168 k-points) and 95 s (336 k-points) on 16 vCPUs (Intel Xeon)."]}}